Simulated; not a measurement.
{"formula": "KSeO2F", "space_group": "P2_1/m", "property": "Bader charges", "method": {"name": "r²SCAN, with Bader's analysis of the density", "program": "our DFT code", "known_error": "In our tests on over 100 crystals, our DFT code's and VASP's mean charges of an element differed by 0.01 e in the median, and by about 0.3 e at most, in perchlorates, where our DFT code's match a calculation with all the electrons."}, "notes": ["A Bader charge is not an oxidation state: in a salt it's usually smaller, and in an alloy it also counts how the atoms share the space.", "Our own script averages the atoms' charges, and gives any maximum of the density on a bond between two like atoms of a non-metal or metalloid to those atoms.", "The remaining notes are on the crystal's structure and ground state.", "The gap in r²SCAN is typically 20 to 30% too narrow, by our tests."], "values": {"mean_charges_e": {"K": 0.9, "Se": 2.06, "O": -1.13, "F": -0.7}, "mean_basin_volumes_Å3": {"K": 20.3, "Se": 15.5, "O": 18.6, "F": 16.5}}, "structure": {"cell": {"a": 4.532, "b": 5.991, "c": 7.171, "beta": 109.75}, "sites": [["K", "2e", 0.1537, 0.25, 0.3237], ["Se", "2e", 0.4394, 0.25, 0.8477], ["O", "4f", 0.3622, 0.03, 0.7028], ["F", "2e", 0.0664, 0.25, 0.9117]], "relaxed_in": "r²SCAN", "starting_structure": "a calculated one from the Materials Project"}, "ground_state": {"method": "r²SCAN", "program": "our DFT code", "energy_above_hull_meV_per_atom": 0, "magnetic_order": "none"}, "notes_on_the_results": {"notes": ["The basins leave out 2% of the cell, where the density is under 0.001 electrons per bohr³."]}, "run_times": {"this_property": ["Our DFT code, r²SCAN single point with Bader charges (10 atoms, 192 k-points): 16 s on 4 vCPUs (AMD EPYC)."]}}